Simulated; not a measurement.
{"material": "amorphous Hf₀.₉La₀.₁O₁.₉₅ on Si", "family": "amorphous insulators on silicon, germanium and other cubic channels", "design": {"channel": "Si", "host": "Hf", "guest": "La", "share": 0.1, "nitrogen": 0}, "what": "one cell of amorphous Hf₀.₉La₀.₁O₁.₉₅", "formula": "Hf32La4O70", "method": "Quenched from the melt with the learned potential PET-MAD, which also gave the vibrations, and relaxed with its cell in r²SCAN (our DFT code). The gap with vibrations is from one snapshot, so its difference from the gap at rest is noisy. A gap is at Γ. It passes over one filled level for every 20 anions, and up to as many empty ones that are spread over fewer than ten atoms. The optical permittivity is from r²SCAN in VASP.", "check_against_measurements": {"summary": "This method failed its check, against internal photoemission from one group on 12 channels and photoemission from seven groups on silicon. Between channels, a change in the insulator's conduction edge over the channel's valence edge was 0.68 eV off (root mean square), where 0.5 was allowed and predicting no change gives 0.70. A change of insulator was 0.69 eV off for electrons, against 0.64, and 0.87 for holes, against 0.92. Without silica, both were about twice as far off as predicting no change. Against internal photoemission, the conduction edges of insulators other than silica lay 0.5 eV too low on silicon, on average, and 0.5 eV too high on germanium. Barriers for holes were 0.7 eV too high on average, and Al₂O₃'s and HfO₂'s on silicon 0.9 to 2.3 eV too high. Nine of the alloy channels weren't compared, SiGe among them. The channel's gap, which the barrier for electrons subtracts, is unchecked, as are the density, the permittivity and the bonds.", "properties": {}}, "caveats": ["By our own rule, a cell is partly crystallised if its cations' strongest Bragg peak is over half a perfect crystal's. Glassy ones have 0.15 to 0.4 of it, and some lie between.", "The hybrid's gaps of these glasses can miss those of real films by about 2 eV either way. Silica's is 9.9 eV against a measured 8.9 (Afanas'ev and Stesmans, 2000)."], "quench_ps": 13.8, "partly_crystallised": false, "density_g_cm3": 8.533, "optical_permittivity_zz": 4.015, "gap_ev": {"r2scan": 4.637, "hse06": 5.703, "dielectric_dependent_pbe0": 6.445, "dielectric_dependent_pbe0_with_vibrations": 6.092}, "cations": {"Hf": {"anions_around": 6.344, "median_bond_angstrom": 2.101}, "La": {"anions_around": 7.75, "median_bond_angstrom": 2.532}}, "largest_force_left_ev_angstrom": 0.021, "structure_from_learned_potential": {"lattice_angstrom": [[11.28, 0.0, 0.0], [0.0, 11.28, 0.0], [0.0, 0.0, 11.28]], "sites_fractional": [["Hf", 0.772, 0.0743, 0.9104], ["O", 0.1699, 0.8701, 0.8803], ["O", 0.5668, 0.1141, 0.4966], ["Hf", 0.091, 0.432, 0.129], ["O", 0.3515, 0.1642, 0.5898], ["O", 0.5992, 0.8579, 0.6294], ["O", 0.1169, 0.4267, 0.3964], ["La", 0.6197, 0.6356, 0.554], ["O", 0.6105, 0.2971, 0.6744], ["O", 0.8079, 0.4893, 0.4995], ["O", 0.486, 0.8224, 0.1729], ["O", 0.0767, 0.2854, 0.789], ["O", 0.6187, 0.1787, 0.9031], ["O", 0.0434, 0.0824, 0.1016], ["Hf", 0.7813, 0.348, 0.616], ["Hf", 0.0877, 0.8802, 0.7091], ["La", 0.727, 0.8994, 0.1927], ["O", 0.6779, 0.7238, 0.7961], ["Hf", 0.1217, 0.4578, 0.8377], ["Hf", 0.2511, 0.0678, 0.4759], ["O", 0.7073, 0.2776, 0.2301], ["Hf", 0.4895, 0.2812, 0.5294], ["Hf", 0.8348, 0.3956, 0.9026], ["O", 0.191, 0.9256, 0.5579], ["O", 0.1237, 0.1839, 0.5741], ["O", 0.2403, 0.6119, 0.8293], ["O", 0.3968, 0.6083, 0.0398], ["Hf", 0.24, 0.2208, 0.731], ["O", 0.8394, 0.0538, 0.2934], ["O", 0.2456, 0.4034, 0.7145], ["O", 0.3194, 0.0853, 0.3045], ["O", 0.1148, 0.1272, 0.3619], ["Hf", 0.2944, 0.7342, 0.9479], ["Hf", 0.1221, 0.0361, 0.9416], ["O", 0.0356, 0.6027, 0.0896], ["La", 0.5911, 0.6275, 0.9546], ["O", 0.4407, 0.4913, 0.2427], ["O", 0.8364, 0.26, 0.7818], ["O", 0.7267, 0.998, 0.7538], ["Hf", 0.5147, 0.6663, 0.2658], ["Hf", 0.7402, 0.1335, 0.4253], ["O", 0.2511, 0.3179, 0.176], ["Hf", 0.7496, 0.4256, 0.342], ["Hf", 0.3616, 0.4414, 0.0949], ["Hf", 0.4084, 0.1324, 0.9503], ["La", 0.0247, 0.5742, 0.5338], ["O", 0.3996, 0.7104, 0.6218], ["Hf", 0.5772, 0.8891, 0.8131], ["O", 0.665, 0.311, 0.4609], ["O", 0.8199, 0.712, 0.6007], ["Hf", 0.1849, 0.1548, 0.1977], ["Hf", 0.8032, 0.8943, 0.6316], ["Hf", 0.038, 0.2782, 0.4369], ["O", 0.1278, 0.7296, 0.6285], ["Hf", 0.8573, 0.6281, 0.1244], ["O", 0.2884, 0.0421, 0.0788], ["O", 0.1373, 0.0596, 0.755], ["O", 0.1289, 0.7219, 0.3844], ["O", 0.225, 0.7898, 0.1058], ["O", 0.9501, 0.0656, 0.8742], ["O", 0.5101, 0.1066, 0.102], ["O", 0.2076, 0.5458, 0.2179], ["O", 0.875, 0.4872, 0.2252], ["O", 0.482, 0.5077, 0.8134], ["O", 0.9297, 0.7712, 0.1981], ["O", 0.6312, 0.5518, 0.3529], ["O", 0.8219, 0.2565, 0.0195], ["O", 0.7448, 0.9565, 0.4774], ["O", 0.4734, 0.4668, 0.5745], ["Hf", 0.8837, 0.1825, 0.1838], ["O", 0.7495, 0.0797, 0.0927], ["O", 0.4664, 0.3167, 0.0216], ["O", 0.2345, 0.1729, 0.9154], ["O", 0.5929, 0.7729, 0.3924], ["O", 0.9579, 0.983, 0.6286], ["O", 0.8748, 0.2673, 0.3638], ["O", 0.2445, 0.5625, 0.5317], ["O", 0.453, 0.776, 0.887], ["O", 0.683, 0.6777, 0.1463], ["O", 0.9655, 0.3475, 0.587], ["O", 0.5832, 0.0043, 0.3002], ["O", 0.377, 0.914, 0.4419], ["O", 0.8294, 0.1682, 0.5736], ["O", 0.2119, 0.4426, 0.9933], ["Hf", 0.5511, 0.3459, 0.828], ["Hf", 0.6352, 0.2434, 0.0745], ["O", 0.9909, 0.5474, 0.7558], ["O", 0.4066, 0.2503, 0.8044], ["O", 0.0353, 0.2806, 0.2067], ["O", 0.3663, 0.3295, 0.4142], ["Hf", 0.2977, 0.4866, 0.3747], ["O", 0.4471, 0.0054, 0.8443], ["Hf", 0.1131, 0.7127, 0.209], ["Hf", 0.4309, 0.9861, 0.2054], ["Hf", 0.5525, 0.9324, 0.4727], ["Hf", 0.3551, 0.5503, 0.6838], ["O", 0.757, 0.4792, 0.7475], ["O", 0.683, 0.9166, 0.958], ["O", 0.9299, 0.8117, 0.7779], ["O", 0.8226, 0.59, 0.9507], ["Hf", 0.9749, 0.1603, 0.7001], ["O", 0.3714, 0.6649, 0.3723], ["O", 0.9956, 0.4112, 0.9725], ["Hf", 0.2692, 0.7592, 0.5035], ["Hf", 0.8461, 0.6574, 0.7779], ["O", 0.6629, 0.4063, 0.9699]]}, "structure_after_r2scan": {"lattice_angstrom": [[11.112, 0.155, 0.121], [0.155, 11.192, -0.088], [0.121, -0.088, 11.564]], "sites_fractional": [["Hf", 0.7685, 0.0643, 0.9076], ["O", 0.1658, 0.8699, 0.884], ["O", 0.5747, 0.1151, 0.4921], ["Hf", 0.0858, 0.4339, 0.128], ["O", 0.3531, 0.1669, 0.5861], ["O", 0.6008, 0.8596, 0.6236], ["O", 0.1156, 0.4199, 0.4016], ["La", 0.6196, 0.6365, 0.5504], ["O", 0.613, 0.2925, 0.6722], ["O", 0.806, 0.4897, 0.496], ["O", 0.4857, 0.8196, 0.1739], ["O", 0.075, 0.2863, 0.7924], ["O", 0.6195, 0.1773, 0.9036], ["O", 0.044, 0.0749, 0.1045], ["Hf", 0.7814, 0.3524, 0.6146], ["Hf", 0.0866, 0.8809, 0.7155], ["La", 0.7268, 0.8972, 0.1896], ["O", 0.667, 0.7188, 0.7908], ["Hf", 0.1231, 0.46, 0.8435], ["Hf", 0.2508, 0.0659, 0.4784], ["O", 0.7088, 0.2858, 0.2221], ["Hf", 0.494, 0.2822, 0.5294], ["Hf", 0.837, 0.3918, 0.8977], ["O", 0.1853, 0.9277, 0.561], ["O", 0.123, 0.1822, 0.5798], ["O", 0.236, 0.6121, 0.8337], ["O", 0.3886, 0.6068, 0.0369], ["Hf", 0.2434, 0.2187, 0.7336], ["O", 0.8376, 0.0534, 0.2867], ["O", 0.246, 0.4028, 0.7164], ["O", 0.3166, 0.074, 0.3052], ["O", 0.1153, 0.1336, 0.3654], ["Hf", 0.2864, 0.7342, 0.9525], ["Hf", 0.1225, 0.0385, 0.9435], ["O", 0.0391, 0.61, 0.0857], ["La", 0.5854, 0.6298, 0.9558], ["O", 0.4393, 0.4957, 0.2379], ["O", 0.8325, 0.2565, 0.7776], ["O", 0.7221, 0.9946, 0.7523], ["Hf", 0.5176, 0.6655, 0.2682], ["Hf", 0.7515, 0.1319, 0.4264], ["O", 0.254, 0.3169, 0.181], ["Hf", 0.7554, 0.4233, 0.3394], ["Hf", 0.3586, 0.4419, 0.0971], ["Hf", 0.41, 0.1364, 0.9513], ["La", 0.0238, 0.5737, 0.5417], ["O", 0.3986, 0.7101, 0.6245], ["Hf", 0.5717, 0.8858, 0.807], ["O", 0.671, 0.3104, 0.4593], ["O", 0.8251, 0.7087, 0.6037], ["Hf", 0.184, 0.155, 0.2006], ["Hf", 0.8029, 0.8916, 0.6292], ["Hf", 0.0323, 0.2773, 0.4505], ["O", 0.1299, 0.7298, 0.6329], ["Hf", 0.8573, 0.6243, 0.119], ["O", 0.2911, 0.0469, 0.0785], ["O", 0.142, 0.0584, 0.7576], ["O", 0.1293, 0.723, 0.3862], ["O", 0.2166, 0.7942, 0.1112], ["O", 0.9511, 0.0629, 0.8753], ["O", 0.514, 0.1086, 0.0991], ["O", 0.1994, 0.5455, 0.2211], ["O", 0.8827, 0.4865, 0.2207], ["O", 0.4793, 0.5072, 0.8135], ["O", 0.9179, 0.7696, 0.1998], ["O", 0.6302, 0.5479, 0.353], ["O", 0.8236, 0.2563, 0.0154], ["O", 0.7544, 0.9565, 0.4776], ["O", 0.4822, 0.4675, 0.5824], ["Hf", 0.8844, 0.1795, 0.1763], ["O", 0.7542, 0.076, 0.0863], ["O", 0.4665, 0.3187, 0.0187], ["O", 0.2337, 0.1742, 0.9154], ["O", 0.5988, 0.7739, 0.3884], ["O", 0.956, 0.9827, 0.6369], ["O", 0.8804, 0.2668, 0.3564], ["O", 0.2472, 0.5593, 0.5325], ["O", 0.4439, 0.7807, 0.891], ["O", 0.6795, 0.6697, 0.1462], ["O", 0.9677, 0.3627, 0.5948], ["O", 0.5794, 0.0017, 0.2986], ["O", 0.3786, 0.9143, 0.456], ["O", 0.8514, 0.1759, 0.5625], ["O", 0.2106, 0.4378, 0.9962], ["Hf", 0.5534, 0.3452, 0.8252], ["Hf", 0.6372, 0.2466, 0.0713], ["O", 0.9915, 0.5478, 0.7614], ["O", 0.4079, 0.251, 0.8063], ["O", 0.0341, 0.2779, 0.1893], ["O", 0.3786, 0.3374, 0.4131], ["Hf", 0.2945, 0.4883, 0.373], ["O", 0.4428, 0.0091, 0.8411], ["Hf", 0.1071, 0.7157, 0.2138], ["Hf", 0.4328, 0.9885, 0.1979], ["Hf", 0.5559, 0.9337, 0.4686], ["Hf", 0.3543, 0.5503, 0.6857], ["O", 0.7584, 0.4794, 0.7461], ["O", 0.6765, 0.9113, 0.9506], ["O", 0.9255, 0.8122, 0.7793], ["O", 0.8181, 0.5951, 0.9484], ["Hf", 0.9777, 0.1586, 0.7046], ["O", 0.3736, 0.6639, 0.3781], ["O", 0.9909, 0.4181, 0.9747], ["Hf", 0.2685, 0.7597, 0.5068], ["Hf", 0.8425, 0.6582, 0.7807], ["O", 0.6628, 0.4079, 0.9635]]}, "run_times": ["r²SCAN and HSE06 on the channel's crystal in our DFT code (8 atoms): 26 s on 16 vCPUs (Intel Xeon).", "melt, quench and vibrations of the glass with PET-MAD, 6 runs (106 atoms): 1,339 to 1,938 s each on 4 vCPUs (AMD EPYC).", "r²SCAN relaxation of the glass in our DFT code, 6 runs (106 atoms): 173 to 441 s each on 16 vCPUs (AMD EPYC, Intel Xeon).", "levels of the glass in our DFT code, once with HSE06 and twice with dielectric-dependent PBE0, 6 runs (106 atoms): 516 to 2,639 s each on 16 vCPUs (AMD EPYC, Intel Xeon).", "melt and quench of the insulator on the channel with PET-MAD, 10 runs (213 atoms): 608 to 1,658 s each on 16 vCPUs (AMD EPYC, Intel Xeon).", "r²SCAN relaxation of the stack in our DFT code, 10 runs (213 atoms): 136 to 218 s each on 16 vCPUs (AMD EPYC)."]}